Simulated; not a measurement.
{"formula": "Sr3Cu2RhO9", "space_group": "P-3m1", "property": "magnetic ordering temperature, exchange couplings and magnons", "method": {"name": "r²SCAN linear response, with a classical Monte Carlo", "program": "The DFT code and UppASD 6.0.2", "known_error": "On insulators it came within a fifth of the measured ordering temperature for 10 of 16 in our first test, but within a quarter for only 3 of 11 in a second, where it gave 0.5 to 5 times the measured one."}, "notes": ["These values belong to the calculated collinear order, which may well not be the real one, and another order would have others.", "The spins are turned slightly, with all the electrons free to relax, and the energy is mapped on E = −Σ J e·e over pairs of unit vectors, so a positive J favours parallel spins.", "The response is on a k-mesh of 72 points, with 312 empty bands and a smearing of 0.05 eV.", "The model leaves out anisotropy, which can hold a collinear order against a small gain.", "The Curie–Weiss temperature is much rougher than an ordering temperature, and can have the wrong sign where couplings compete.", "A coupling's neighbours are the number of such pairs that an atom of its first site has, on average.", "On Cu, r²SCAN's magnons are probably too high, as Sr₂CuO₂Cl₂'s are by over half.", "An element's sites are numbered as they come in the structure.", "The remaining notes are on the crystal's structure and ground state.", "r²SCAN can choose the wrong magnetic order, or give one to a crystal that really has none."], "caution": "Some of these results are doubtful; see the notes after them.", "values": {"neel_temperature_K": null, "mean_field_temperature_K": null, "curie_weiss_temperature_K": -157, "model_keeps_the_order": false, "magnon_bandwidth_meV": null, "mean_spins_with_what_they_induce_μB": {"Cu": 0.77, "Rh": 3.0}, "chief_couplings": [{"pair": "Cu–Cu", "distance_Å": 3.81, "neighbours": 3, "spins": "opposed", "J_meV": -68.3}, {"pair": "Cu–Cu", "distance_Å": 5.48, "neighbours": 6, "spins": "parallel", "J_meV": 1.9}, {"pair": "Cu–Cu", "distance_Å": 7.83, "neighbours": 3, "spins": "parallel", "J_meV": -4.0}, {"pair": "Cu–Rh", "distance_Å": 3.92, "neighbours": 3, "spins": "parallel", "J_meV": 10.1}, {"pair": "Cu–Rh", "distance_Å": 5.45, "neighbours": 3, "spins": "opposed", "J_meV": 1.2}, {"pair": "Rh–Rh", "distance_Å": 5.48, "neighbours": 6, "spins": "parallel", "J_meV": -8.9}]}, "structure": {"cell": {"a": 5.476, "c": 6.751}, "sites": [["Sr", "1a", 0, 0, 0], ["Sr", "2d", "1/3", "2/3", 0.3238], ["Cu", "2d", "1/3", "2/3", 0.8426], ["Rh", "1b", 0, 0, 0.5], ["O", "3e", 0.5, 0, 0], ["O", "6i", 0.1655, 0.8345, 0.6636]], "relaxed_in": "r²SCAN", "starting_structure": "a calculated one from the Alexandria database"}, "ground_state": {"method": "r²SCAN", "program": "dft", "energy_above_hull_meV_per_atom": 48, "magnetic_order": "antiferromagnetic"}, "notes_on_the_results": {"notes": ["With all its spins parallel, the crystal lies 35 meV per spin above this order in r²SCAN, which is far less than in the model. So its spins don't follow the model, and none of these values can be relied on.", "In this calculation it is an insulator, with a gap of 0.32 eV. That is judged on a k-mesh, between whose points so narrow a gap may close. The moment on O2 (0.25 μB) counts as induced, and not as a spin.", "All of one atom's couplings add up to: Cu +240, Rh +4.52 meV. In such a sum each counts as positive where it favours this order. The model fades them out between 7 and 14 Å, and each sum is of the faded ones, though the chief couplings are given whole. In the model, parallel spins lie 142 meV per spin above this order, with the structure held.", "Cooled in UppASD, the model ends in a spiral or canted state, 1.2 meV per spin below this order. That gain is 1.4% of the cooled state's energy. In that state the Cu–Rh pairs at 3.92 Å that are parallel in this order have a mean cosine of +0.70, and the Rh–Rh pairs at 5.48 Å that are parallel in this order have a mean cosine of +0.23.", "In a classical Monte Carlo (UppASD) the cooled state orders at 440 K, against 893 K in mean field. Since that state isn't the collinear order that was calculated, neither of its temperatures is given as a value. In one direction its order has next to no stiffness, since its layers or chains are hardly coupled or since couplings cancel, and a lone layer or chain of such spins never quite orders. So the Monte Carlo's figure is only an estimate: the temperature at which the order spreads across the finite sample that was simulated, or across one of its layers. Whether and where the real crystal orders would depend on its anisotropy and on quantum fluctuations, which are left out.", "With the same couplings, quantum spins that all had one S would have mean-field and Curie–Weiss temperatures (S + 1)/S times as large as these classical ones. But the model's moments differ in size, and if the real spins do too, no such factor holds.", "The remaining notes are on the crystal's structure and ground state.", "Without a U, the gap in r²SCAN of a compound with moments on an open d shell can be several times too narrow.", "The ground state leaves out spin–orbit coupling, which is strong on Rh, and can change or remove the moments, and with them the order and any gap."]}, "run_times": {"this_property": ["r²SCAN single point (30 atoms, 50 k-points, spin-polarised, light settings): 21 s on 4 vCPUs (AMD EPYC).", "r²SCAN single point with exchange couplings (30 atoms, 72 k-points, spin-polarised): 6.9 min on 16 vCPUs (AMD EPYC).", "UppASD, classical Heisenberg Monte Carlo temperature scan with the model's ground state (6 spins and 594 couplings per cell, supercells of some thousands of spins): 1.8 min on 16 vCPUs (AMD EPYC).", "Together these used 2.4 vCPU-hours."]}}